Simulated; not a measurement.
{"formula": "Cu2ZnGeSe2S2", "space_group": "Pmn2_1", "property": "point defect", "of": {"defect": "Al on Ge's site"}, "method": {"name": "HSE06 supercell at one k-point, with the atoms held where r²SCAN left them after a search in PBEsol, and corrected for its size", "program": "VASP 6.6.1, with our DFT code for the band gap and the permittivities, and pydefect 0.10.1 for the correction"}, "notes": ["Charges from +1 to −1 were calculated, in a supercell of 64 atoms whose images lie 12.0 Å apart. There, at one mean-value k-point, away from Γ, VASP relaxed seven defect structures with PBEsol, and then, with r²SCAN, the best at each charge that the defect held. A relaxation stops, often at its first step in the second functional, once it is predicted to gain under 4 meV more in the first or 8 meV in the second, and that gain is counted. One that runs out of steps may have up to 50 meV left. The size correction (after Kumagai and Oba) uses a static permittivity of 10.4 to 11.2 by axis.", "Only the nearest neighbours are listed, so longer bonds may be left out.", "A shallow level's depth isn't the hybrid's own, since the model takes its mass and permittivity from the study in r²SCAN.", "The remaining notes are on the crystal's structure and ground state.", "r²SCAN puts Cu's and Ag's filled d levels too high, so such a compound's gap is typically 0.6 to 1.1 eV too narrow, and can close."], "caution": "Some of these results are doubtful; see the notes after them.", "values": {"host_band_gap_eV": 1.45, "stable_charges": [0, -1], "transition_levels": [{"charges": "0/-1", "above_valence_band_eV": 0.06, "below_conduction_band_eV": 1.4, "kind": "shallow acceptor"}]}, "structure": {"cell": {"a": 7.672, "b": 6.646, "c": 6.309}, "sites": [["Cu", "4b", 0.249, 0.1895, 0], ["Zn", "2a", 0, 0.3541, 0.485], ["Ge", "2a", 0, 0.6616, 0.9889], ["Se", "4b", 0.2479, 0.8385, 0.1195], ["S", "2a", 0, 0.3431, 0.1126], ["S", "2a", 0, 0.6768, 0.6288]], "relaxed_in": "r²SCAN", "starting_structure": "a calculated one from the Materials Project"}, "ground_state": {"method": "r²SCAN", "program": "our DFT code", "energy_above_hull_meV_per_atom": 7, "magnetic_order": "none"}, "notes_on_the_results": {"notes": ["VASP then ran HSE06 on two of the defect's structures and on the perfect cell, with the atoms held. Those are the states that were stable in r²SCAN or might become so, and the hybrid hasn't tested any other charge. The valence-band top is the perfect cell's highest level, moved by r²SCAN's step from its k-point to the true top, and the gap of 1.5 eV is HSE06's by our DFT code.", "As the Fermi level rises through the gap, the defect's charge goes from 0 to −1. (0/−1) is shallow: no deeper state of its hole was found, and a hydrogen-like model with a calculated band mass of 0.5 free-electron masses binds it by roughly 0.057 eV. No positive state was found to be stable in the gap.", "Counting from the valence-band top, the study from r²SCAN's energies, in the same gap, has (0/−1) shallow, about 0.057 eV from the valence-band top by a hydrogen-like model.", "At a charge of −1, it has 2 S at 2.25 Å and 2 Se at 2.37 Å, where Ge had 2 S at 2.26 Å and 2 Se at 2.38 Å.", "In HSE06 some of the charge is in a band at a charge of 0, so that state is left out.", "These further numbers aren't settled. A state at a charge of 0 isn't counted, since some of the charge is in a band. If it is counted, then by HSE06's own states, at 0 and −1, (0/−1) lies 0.16 eV above the valence-band top. The energy of so spread a hole depends on the cell. At its one k-point, the perfect crystal's highest filled level lies 0.16 eV below the valence-band top, and the hole gains up to 0.10 eV by exchange with itself.", "The remaining notes are on the crystal's structure and ground state.", "Learned potentials relaxed some other structures of this formula and put them higher, and DFT didn't calculate them, so one may still be lower."], "on_the_method": {"known_error": "Only two deep acceptors' levels were checked, which were 0.06 and 0.13 eV deeper than measured."}}, "run_times": {"this_property": ["Our DFT code, r²SCAN single point (16 atoms, 36 k-points): 24 s on 4 vCPUs (Intel Xeon Platinum 8488C).", "Our DFT code, HSE06 single point (16 atoms, 54 k-points): 2.1 min on 16 vCPUs (Intel Xeon).", "Our DFT code, r²SCAN single point with band energies (16 atoms, 64 k-points, bands at 4 k-points): 47 s on 4 vCPUs (Intel Xeon Platinum 8259CL).", "Our DFT code, r²SCAN DFPT Γ-point phonons, permittivity and Born charges with their ground state (16 atoms, 120 k-points, further k-points of its own for the field's response): 3.0 min on 16 vCPUs (AMD EPYC).", "pydefect, finite-size charge corrections, 7 runs: 2 to 3 s each on 4 vCPUs (AMD EPYC), summing to 18 s.", "Its runs, timed or not, include those on the perfect crystal, and the semilocal search for the defect's structures."]}}